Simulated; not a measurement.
{"formula": "ZnInGaO4", "space_group": "R3m", "property": "spontaneous polarisation and its reversal", "method": {"name": "r²SCAN, with a search for a non-polar structure from which the Berry phase could be followed, at 0 K", "program": "The DFT code, with our own scripts for that search", "known_error": "The search can miss a real ferroelectric, as in our tests it did NaNO₂, which reverses by turning its groups."}, "notes": ["The remaining notes are on the crystal's structure and ground state.", "The gap of an oxide of Zn, Cd, In or tetravalent Sn in r²SCAN is often half the real one."], "structure": {"cell": {"a": 3.311, "c": 25.764}, "sites": [["Zn", "3a", 0, 0, 0], ["In", "3a", 0, 0, 0.2157], ["Ga", "3a", 0, 0, 0.4316], ["O", "3a", 0, 0, 0.0977], ["O", "3a", 0, 0, 0.3553], ["O", "3a", 0, 0, 0.5074], ["O", "3a", 0, 0, 0.9235]], "relaxed_in": "r²SCAN", "starting_structure": "a calculated one from the Materials Project"}, "values": {"spontaneous_polarisation_μC_per_cm2": null, "switching_barrier_upper_bound_meV_per_atom": null, "polar_well_depth_upper_bound_meV_per_atom": null, "ideal_switching_field_upper_bound_MV_per_cm": null}, "ground_state": {"method": "r²SCAN", "program": "dft", "energy_above_hull_meV_per_atom": 22, "magnetic_order": "none"}, "notes_on_the_results": {"notes": ["No polarisation is given. It would be the change from a non-polar structure that lies halfway between the crystal and a copy with its whole polarisation reversed. No such structure was found in the crystal's own cell that the atoms could reach by moving directly, without colliding. A non-polar structure that leads to no such copy may still lie nearby. Each atom is taken straight to a nearby place of its kind in the reversed copy, so routes on which a group turns far, and most on which layers slide, aren't tried."]}}